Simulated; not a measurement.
{"formula": "Sc2Cr3Si4", "space_group": "P2_1/c", "property": "orbital make-up of the electronic states", "method": {"name": "r²SCAN, with Löwdin's projections of the states", "program": "our DFT code", "known_error": "In our tests on 61 crystals, our DFT code and VASP agreed within 0.05 eV on a centre and 1 point on a share nine times in ten, but another choice of orbitals often changes a share by 10 to 60% of itself, and typically moves a centre by 0.1 eV, or by 0.3 for an early metal's d and 0.7 for a metal's p."}, "notes": ["Our DFT code projects the states on free atoms' orbitals, made orthogonal by Löwdin's method, and our own script averages over energy, so counts and shares are approximate.", "A shell's centre is the mean energy of the middle 80% of its filled states, over all its element's atoms, and its marks are the means around their 10% and 90% points. Its count includes its share of the bonds, so a formally empty shell has one too.", "Energies are from the Fermi level, and states are counted down to −17 eV. A shell may have gaps between its marks, so its centre is a mean and needn't be a level. Weight in a distant band can pull a mark far out, and the centre too.", "Densities of states are of both spins, and are converged to about 5%, except beside narrow peaks and in dips. Those at the Fermi level are averaged over about 0.1 eV, so beside a steep edge they take in its tail.", "The rest of the states lies in shells that aren't named, such as most elements' outer s, or in no orbital, as between the atoms. Most metals' empty p shells aren't projected on, so their neighbours' counts and shares take in part of that weight.", "The d shell of Sc is wide enough to take in part of the neighbours' states, so its weight in the filled states and at the Fermi level can be too high.", "The remaining notes are on the crystal's structure and ground state.", "A non-collinear magnetic order, of which none was calculated, may be lower.", "r²SCAN can give a metal moments that are too large, or that the real one lacks, and can choose the wrong order."], "structure": {"cell": {"a": 6.501, "b": 6.499, "c": 6.387, "beta": 109.63}, "sites": [["Sc", "4e", 0.3121, 0.1687, 0.4422], ["Cr", "2a", 0, 0, 0], ["Cr", "4e", 0.2521, 0.6652, 0.2497], ["Si", "4e", 0.0029, 0.6337, 0.8695], ["Si", "4e", 0.4085, 0.5444, 0.6312]], "relaxed_in": "r²SCAN", "starting_structure": "a calculated one from the Alexandria database"}, "values": {"filled_shells": {"Sc 3d": {"electrons_per_atom": 2.1, "centre_eV": -2.49, "lower_mark_eV": -6.8, "upper_mark_eV": -0.6}, "Cr 3d": {"electrons_per_atom": 5.4, "centre_eV": -2.03, "lower_mark_eV": -4.9, "upper_mark_eV": -0.6}, "Si 3p": {"electrons_per_atom": 2.9, "centre_eV": -3.7, "lower_mark_eV": -7.0, "upper_mark_eV": -1.8}}, "states_at_the_fermi_level_per_eV_per_atom": 0.19, "mean_states_per_eV_per_atom_in_ranges_from_the_fermi_level": {"−1.5 to 0 eV": 0.66, "−0.3 to 0 eV": 0.23, "0 to 0.3 eV": 0.35, "0 to 1.5 eV": 0.74}, "shares_at_the_fermi_level_percent": {"Cr 3d": 62, "Sc 3d": 23, "Si 3p": 11, "the rest": 5}, "states_at_the_fermi_level_per_eV_per_atom_of_its_element": {"Sc 3d": 0.2, "Cr 3d": 0.36, "Si 3p": 0.046}}, "ground_state": {"method": "r²SCAN", "program": "our DFT code", "energy_above_hull_meV_per_atom": 0, "magnetic_order": "ferromagnetic"}, "notes_on_the_results": {"notes": ["Within 1.5 eV of the Fermi level the density of states, per eV and atom and averaged over about 0.1 eV, is highest (1.05) at the upper end of that range. Within 1.5 eV of the Fermi level it is lowest (0.19) at −0.05 eV."]}, "run_times": {"this_property": ["Our DFT code, r²SCAN single point with density of states (18 atoms, 6×6×6 k-mesh, 1,210-point k-mesh for the density of states, spin-polarised): 3.8 min on 16 vCPUs (Intel Xeon)."]}}